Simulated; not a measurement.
{"series": "O on the As site of In₀.₅Ga₀.₅As in a stack of Al₂O₃ on As-terminated In₀.₅Ga₀.₅As(001), by its depth at interface 1, the upper As-terminated (001) face of In₀.₅Ga₀.₅As under Al₂O₃", "what_changes": "its depth, and with it the local bonds and strain, and the potential of any built-in field, which in a glass is an accident of this small cell", "about": "These values are gathered from the members' own records, and the series may have further members that aren't given here. A pair of members is compared in the methods that have both. The methods disagree on it if two put it in opposite orders, each by more than any stated margin, and it's otherwise too close to tell if one is within that margin. Signs are counted likewise. A percentage is null where the mean size is within the margin. Agreement between methods doesn't show that they're right.", "quantities": [{"quantity": "the level +1/0, in eV over the valence edge of In₀.₅Ga₀.₅As", "methods_and_checks": ["Plane-wave PAW DFT, with waves that fade out about a cutoff of 510 eV and end at 561, the one k-point (¼, ¼, ¼) and 0.01 eV of Gaussian smearing. The meta-GGA r²SCAN and the screened hybrid HSE06 each relaxed all the atoms, at a fixed lattice. Each cell is a periodic stack of 200 to 350 atoms or so, and a charge's images are corrected for in a model of layered dielectrics. Each charge has the lowest form that a search found near that site with the charge kept at the defect. Where a level lies outside the stack's gap, one of its charges is only metastable, and may lie several eV over a form that gives its carrier to the bands. A layer's band edges are calculated apart, in the same functional on a k-mesh, and lined up by the potential at its inner atoms. They are the bulk material's, and lack a thin layer's confinement, though a monolayer's are those of the lone sheet. A crystal's have r²SCAN's shift from spin–orbit coupling, which nothing else has, and a glass's lie in the tails of its bands. Against 10 measured levels of dangling bonds at Si and SiC under SiO₂, HSE06 was 0.58 eV off on average (28% of the gap). That failed our check, as it did no better between like cases than predicting no change. On Si its +1/0 levels were on average 0.31 eV too low (28%), and its 0/−1 levels 0.13 eV too high (12%). On SiC those of a C adatom over a second-layer C, which may not be the measured centre, were 2.01 eV too high (62%). Against 46 measured levels of main-group defects in bulk crystals, placed in the middle of such stacks' channels, HSE06 gave a value for 43, and was 0.13 eV off on average (7% of the gap). That missed our marks, but beat predicting no change between like cases. Against 24 measured levels of transition metals placed likewise, HSE06 was 0.18 eV off on average (13% of the gap). That passed our check. Against 9 measured levels in insulators, which are less surely assigned, HSE06 gave a value for 7, and was 0.54 eV off on average (8% of the insulator's calculated gap), mostly too low. That missed our marks, but beat predicting no change between like cases. Against 36 measured valence offsets at insulators, HSE06 was 0.73 eV off on average (36% of their size), mostly too low. That missed our marks, but beat predicting no change between like cases. HSE06's isotropic hyperfine couplings were a median of 22% from 9 measured ones. That missed our marks, but beat predicting no change between like cases. On Al₂O₃ on As-terminated In₀.₅Ga₀.₅As(001): Its faces' As was allowed to bond to the film's metal but not to O, which sets a large dipole. Seven As atoms there are threefold. In HSE06 the film's bands, and probably its defects' levels with them, lie 1.7 eV lower against the channel than on a cation-terminated (001) face, and the barrier for electrons is 1.1 eV in place of 2.8. Measured barriers are nearer the latter."], "members": [{"member": "9.4 Å into the In₀.₅Ga₀.₅As from interface 2, the lower As-terminated (001) face of In₀.₅Ga₀.₅As under Al₂O₃ (at As51, which was bonded to two Ga and two In)", "note": "In HSE06 these two charges are never the lowest together.", "HSE06": 0.87, "HISS": 1.07, "TASK": 0.8, "r²SCAN": 0.58}, {"member": "7.3 Å into the In₀.₅Ga₀.₅As from interface 1, the upper As-terminated (001) face of In₀.₅Ga₀.₅As under Al₂O₃ (at As66, which was bonded to two Ga and two In)", "note": "In HSE06 these two charges are never the lowest together.", "HSE06": 0.84, "HISS": 1.06, "TASK": 0.8, "r²SCAN": 0.56}, {"member": "4.4 Å into the In₀.₅Ga₀.₅As from interface 1, the upper As-terminated (001) face of In₀.₅Ga₀.₅As under Al₂O₃ (at As85, which was bonded to two Ga and two In)", "note": "In HSE06 these two charges are never the lowest together. In HSE06 these atoms have left their sites in the clean stack, by up to 1.6 Å: in charge −1, Ga94. The energies and levels of such a charge include that rearrangement. In charge 0 the atoms ended in different forms in HSE06 and r²SCAN, so part of their difference is one of structure.", "HSE06": 0.68, "HISS": 0.79, "TASK": 0.65, "r²SCAN": 0.42}, {"member": "0.4 Å into the In₀.₅Ga₀.₅As from interface 1, the upper As-terminated (001) face of In₀.₅Ga₀.₅As under Al₂O₃ (at As97, which was bonded to one Al, one Ga and one In)", "note": "In HSE06 these two charges are never the lowest together. In HSE06 these atoms have left their sites in the clean stack, by up to 2.1 Å: in charge 0, O248; in charge −1, O248 and Al113. The energies and levels of such a charge include that rearrangement.", "HSE06": 0.76, "HISS": 1.05, "TASK": 0.78, "r²SCAN": 0.5}], "agreement": {"margin": 0.05, "HISS against HSE06": {"on_each_member's_sign": {"agree": 4, "disagree": 0}, "on_each_pair's_order": {"agree": 3, "disagree": 0, "too_close_to_tell": 3}, "mean_difference": 0.205, "mean_absolute_difference_as_percent_of_the_mean_size": 26.0, "mean_absolute_difference_in_changes_between_members_as_percent_of_their_mean_size": 86.2}, "TASK against HSE06": {"on_each_member's_sign": {"agree": 4, "disagree": 0}, "on_each_pair's_order": {"agree": 3, "disagree": 0, "too_close_to_tell": 3}, "mean_difference": -0.03, "mean_absolute_difference_as_percent_of_the_mean_size": 5.1, "mean_absolute_difference_in_changes_between_members_as_percent_of_their_mean_size": 43.1}, "r²SCAN against HSE06": {"on_each_member's_sign": {"agree": 4, "disagree": 0}, "on_each_pair's_order": {"agree": 5, "disagree": 0, "too_close_to_tell": 1}, "mean_difference": -0.273, "mean_absolute_difference_as_percent_of_the_mean_size": 34.6, "mean_absolute_difference_in_changes_between_members_as_percent_of_their_mean_size": 16.9}}}, {"quantity": "the level +1/−1, in eV over the valence edge of In₀.₅Ga₀.₅As", "methods_and_checks": ["Plane-wave PAW DFT, with waves that fade out about a cutoff of 510 eV and end at 561, the one k-point (¼, ¼, ¼) and 0.01 eV of Gaussian smearing. The meta-GGA r²SCAN and the screened hybrid HSE06 each relaxed all the atoms, at a fixed lattice. Each cell is a periodic stack of 200 to 350 atoms or so, and a charge's images are corrected for in a model of layered dielectrics. Each charge has the lowest form that a search found near that site with the charge kept at the defect. Where a level lies outside the stack's gap, one of its charges is only metastable, and may lie several eV over a form that gives its carrier to the bands. A layer's band edges are calculated apart, in the same functional on a k-mesh, and lined up by the potential at its inner atoms. They are the bulk material's, and lack a thin layer's confinement, though a monolayer's are those of the lone sheet. A crystal's have r²SCAN's shift from spin–orbit coupling, which nothing else has, and a glass's lie in the tails of its bands. Against 10 measured levels of dangling bonds at Si and SiC under SiO₂, HSE06 was 0.58 eV off on average (28% of the gap). That failed our check, as it did no better between like cases than predicting no change. On Si its +1/0 levels were on average 0.31 eV too low (28%), and its 0/−1 levels 0.13 eV too high (12%). On SiC those of a C adatom over a second-layer C, which may not be the measured centre, were 2.01 eV too high (62%). Against 46 measured levels of main-group defects in bulk crystals, placed in the middle of such stacks' channels, HSE06 gave a value for 43, and was 0.13 eV off on average (7% of the gap). That missed our marks, but beat predicting no change between like cases. Against 24 measured levels of transition metals placed likewise, HSE06 was 0.18 eV off on average (13% of the gap). That passed our check. Against 9 measured levels in insulators, which are less surely assigned, HSE06 gave a value for 7, and was 0.54 eV off on average (8% of the insulator's calculated gap), mostly too low. That missed our marks, but beat predicting no change between like cases. Against 36 measured valence offsets at insulators, HSE06 was 0.73 eV off on average (36% of their size), mostly too low. That missed our marks, but beat predicting no change between like cases. HSE06's isotropic hyperfine couplings were a median of 22% from 9 measured ones. That missed our marks, but beat predicting no change between like cases. On Al₂O₃ on As-terminated In₀.₅Ga₀.₅As(001): Its faces' As was allowed to bond to the film's metal but not to O, which sets a large dipole. Seven As atoms there are threefold. In HSE06 the film's bands, and probably its defects' levels with them, lie 1.7 eV lower against the channel than on a cation-terminated (001) face, and the barrier for electrons is 1.1 eV in place of 2.8. Measured barriers are nearer the latter."], "members": [{"member": "9.4 Å into the In₀.₅Ga₀.₅As from interface 2, the lower As-terminated (001) face of In₀.₅Ga₀.₅As under Al₂O₃ (at As51, which was bonded to two Ga and two In)", "HSE06": 0.72, "HISS": 0.93, "TASK": 0.61, "r²SCAN": 0.47}, {"member": "7.3 Å into the In₀.₅Ga₀.₅As from interface 1, the upper As-terminated (001) face of In₀.₅Ga₀.₅As under Al₂O₃ (at As66, which was bonded to two Ga and two In)", "HSE06": 0.61, "HISS": 0.82, "TASK": 0.48, "r²SCAN": 0.38}, {"member": "4.4 Å into the In₀.₅Ga₀.₅As from interface 1, the upper As-terminated (001) face of In₀.₅Ga₀.₅As under Al₂O₃ (at As85, which was bonded to two Ga and two In)", "note": "In HSE06 these atoms have left their sites in the clean stack, by up to 1.6 Å: in charge −1, Ga94. The energies and levels of such a charge include that rearrangement. In charge 0 the atoms ended in different forms in HSE06 and r²SCAN, so part of their difference is one of structure.", "HSE06": 0.45, "HISS": 0.6, "TASK": 0.45, "r²SCAN": 0.24}, {"member": "0.4 Å into the In₀.₅Ga₀.₅As from interface 1, the upper As-terminated (001) face of In₀.₅Ga₀.₅As under Al₂O₃ (at As97, which was bonded to one Al, one Ga and one In)", "note": "In HSE06 these atoms have left their sites in the clean stack, by up to 2.1 Å: in charge 0, O248; in charge −1, O248 and Al113. The energies and levels of such a charge include that rearrangement.", "HSE06": 0.32, "HISS": 0.41, "TASK": 0.54, "r²SCAN": 0.2}], "agreement": {"margin": 0.05, "HISS against HSE06": {"on_each_member's_sign": {"agree": 4, "disagree": 0}, "on_each_pair's_order": {"agree": 6, "disagree": 0}, "mean_difference": 0.165, "mean_absolute_difference_as_percent_of_the_mean_size": 31.4, "mean_absolute_difference_in_changes_between_members_as_percent_of_their_mean_size": 30.9}, "TASK against HSE06": {"on_each_member's_sign": {"agree": 4, "disagree": 0}, "on_each_pair's_order": {"agree": 3, "disagree": 2, "too_close_to_tell": 1}, "mean_difference": -0.005, "mean_absolute_difference_as_percent_of_the_mean_size": 21.9, "mean_absolute_difference_in_changes_between_members_as_percent_of_their_mean_size": 85.3}, "r²SCAN against HSE06": {"on_each_member's_sign": {"agree": 4, "disagree": 0}, "on_each_pair's_order": {"agree": 5, "disagree": 0, "too_close_to_tell": 1}, "mean_difference": -0.203, "mean_absolute_difference_as_percent_of_the_mean_size": 38.6, "mean_absolute_difference_in_changes_between_members_as_percent_of_their_mean_size": 30.1}}}, {"quantity": "the level 0/−1, in eV over the valence edge of In₀.₅Ga₀.₅As", "methods_and_checks": ["Plane-wave PAW DFT, with waves that fade out about a cutoff of 510 eV and end at 561, the one k-point (¼, ¼, ¼) and 0.01 eV of Gaussian smearing. The meta-GGA r²SCAN and the screened hybrid HSE06 each relaxed all the atoms, at a fixed lattice. Each cell is a periodic stack of 200 to 350 atoms or so, and a charge's images are corrected for in a model of layered dielectrics. Each charge has the lowest form that a search found near that site with the charge kept at the defect. Where a level lies outside the stack's gap, one of its charges is only metastable, and may lie several eV over a form that gives its carrier to the bands. A layer's band edges are calculated apart, in the same functional on a k-mesh, and lined up by the potential at its inner atoms. They are the bulk material's, and lack a thin layer's confinement, though a monolayer's are those of the lone sheet. A crystal's have r²SCAN's shift from spin–orbit coupling, which nothing else has, and a glass's lie in the tails of its bands. Against 10 measured levels of dangling bonds at Si and SiC under SiO₂, HSE06 was 0.58 eV off on average (28% of the gap). That failed our check, as it did no better between like cases than predicting no change. On Si its +1/0 levels were on average 0.31 eV too low (28%), and its 0/−1 levels 0.13 eV too high (12%). On SiC those of a C adatom over a second-layer C, which may not be the measured centre, were 2.01 eV too high (62%). Against 46 measured levels of main-group defects in bulk crystals, placed in the middle of such stacks' channels, HSE06 gave a value for 43, and was 0.13 eV off on average (7% of the gap). That missed our marks, but beat predicting no change between like cases. Against 24 measured levels of transition metals placed likewise, HSE06 was 0.18 eV off on average (13% of the gap). That passed our check. Against 9 measured levels in insulators, which are less surely assigned, HSE06 gave a value for 7, and was 0.54 eV off on average (8% of the insulator's calculated gap), mostly too low. That missed our marks, but beat predicting no change between like cases. Against 36 measured valence offsets at insulators, HSE06 was 0.73 eV off on average (36% of their size), mostly too low. That missed our marks, but beat predicting no change between like cases. HSE06's isotropic hyperfine couplings were a median of 22% from 9 measured ones. That missed our marks, but beat predicting no change between like cases. On Al₂O₃ on As-terminated In₀.₅Ga₀.₅As(001): Its faces' As was allowed to bond to the film's metal but not to O, which sets a large dipole. Seven As atoms there are threefold. In HSE06 the film's bands, and probably its defects' levels with them, lie 1.7 eV lower against the channel than on a cation-terminated (001) face, and the barrier for electrons is 1.1 eV in place of 2.8. Measured barriers are nearer the latter."], "members": [{"member": "9.4 Å into the In₀.₅Ga₀.₅As from interface 2, the lower As-terminated (001) face of In₀.₅Ga₀.₅As under Al₂O₃ (at As51, which was bonded to two Ga and two In)", "note": "In HSE06 these two charges are never the lowest together.", "HSE06": 0.58, "HISS": 0.79, "TASK": 0.42, "r²SCAN": 0.35}, {"member": "7.3 Å into the In₀.₅Ga₀.₅As from interface 1, the upper As-terminated (001) face of In₀.₅Ga₀.₅As under Al₂O₃ (at As66, which was bonded to two Ga and two In)", "note": "In HSE06 these two charges are never the lowest together.", "HSE06": 0.38, "HISS": 0.59, "TASK": 0.15, "r²SCAN": 0.2}, {"member": "4.4 Å into the In₀.₅Ga₀.₅As from interface 1, the upper As-terminated (001) face of In₀.₅Ga₀.₅As under Al₂O₃ (at As85, which was bonded to two Ga and two In)", "note": "In HSE06 these two charges are never the lowest together. In HSE06 these atoms have left their sites in the clean stack, by up to 1.6 Å: in charge −1, Ga94. The energies and levels of such a charge include that rearrangement. In charge 0 the atoms ended in different forms in HSE06 and r²SCAN, so part of their difference is one of structure.", "HSE06": 0.22, "HISS": 0.4, "TASK": 0.26, "r²SCAN": 0.05}, {"member": "0.4 Å into the In₀.₅Ga₀.₅As from interface 1, the upper As-terminated (001) face of In₀.₅Ga₀.₅As under Al₂O₃ (at As97, which was bonded to one Al, one Ga and one In)", "note": "In HSE06 these two charges are never the lowest together. In HSE06 these atoms have left their sites in the clean stack, by up to 2.1 Å: in charge 0, O248; in charge −1, O248 and Al113. The energies and levels of such a charge include that rearrangement.", "HSE06": -0.12, "HISS": -0.23, "TASK": 0.3, "r²SCAN": -0.1}], "agreement": {"margin": 0.05, "HISS against HSE06": {"on_each_member's_sign": {"agree": 4, "disagree": 0}, "on_each_pair's_order": {"agree": 6, "disagree": 0}, "mean_difference": 0.123, "mean_absolute_difference_as_percent_of_the_mean_size": 54.6, "mean_absolute_difference_in_changes_between_members_as_percent_of_their_mean_size": 43.8}, "TASK against HSE06": {"on_each_member's_sign": {"agree": 3, "disagree": 1}, "on_each_pair's_order": {"agree": 3, "disagree": 2, "too_close_to_tell": 1}, "mean_difference": 0.0175, "mean_absolute_difference_as_percent_of_the_mean_size": 65.4, "mean_absolute_difference_in_changes_between_members_as_percent_of_their_mean_size": 95.1}, "r²SCAN against HSE06": {"on_each_member's_sign": {"agree": 3, "disagree": 0, "too_close_to_tell": 1}, "on_each_pair's_order": {"agree": 6, "disagree": 0}, "mean_difference": -0.14, "mean_absolute_difference_as_percent_of_the_mean_size": 46.2, "mean_absolute_difference_in_changes_between_members_as_percent_of_their_mean_size": 33.6}}}, {"quantity": "the formation energy of charge +1, in eV, with atoms exchanged with their elements and the Fermi level at the valence edge of In₀.₅Ga₀.₅As", "methods_and_checks": ["Plane-wave PAW DFT, with waves that fade out about a cutoff of 510 eV and end at 561, the one k-point (¼, ¼, ¼) and 0.01 eV of Gaussian smearing. The meta-GGA r²SCAN and the screened hybrid HSE06 each relaxed all the atoms, at a fixed lattice. Each cell is a periodic stack of 200 to 350 atoms or so, and a charge's images are corrected for in a model of layered dielectrics. Each charge has the lowest form that a search found near that site with the charge kept at the defect. Where a level lies outside the stack's gap, one of its charges is only metastable, and may lie several eV over a form that gives its carrier to the bands. A layer's band edges are calculated apart, in the same functional on a k-mesh, and lined up by the potential at its inner atoms. They are the bulk material's, and lack a thin layer's confinement, though a monolayer's are those of the lone sheet. A crystal's have r²SCAN's shift from spin–orbit coupling, which nothing else has, and a glass's lie in the tails of its bands. Against 10 measured levels of dangling bonds at Si and SiC under SiO₂, HSE06 was 0.58 eV off on average (28% of the gap). That failed our check, as it did no better between like cases than predicting no change. On Si its +1/0 levels were on average 0.31 eV too low (28%), and its 0/−1 levels 0.13 eV too high (12%). On SiC those of a C adatom over a second-layer C, which may not be the measured centre, were 2.01 eV too high (62%). Against 46 measured levels of main-group defects in bulk crystals, placed in the middle of such stacks' channels, HSE06 gave a value for 43, and was 0.13 eV off on average (7% of the gap). That missed our marks, but beat predicting no change between like cases. Against 24 measured levels of transition metals placed likewise, HSE06 was 0.18 eV off on average (13% of the gap). That passed our check. Against 9 measured levels in insulators, which are less surely assigned, HSE06 gave a value for 7, and was 0.54 eV off on average (8% of the insulator's calculated gap), mostly too low. That missed our marks, but beat predicting no change between like cases. Against 36 measured valence offsets at insulators, HSE06 was 0.73 eV off on average (36% of their size), mostly too low. That missed our marks, but beat predicting no change between like cases. HSE06's isotropic hyperfine couplings were a median of 22% from 9 measured ones. That missed our marks, but beat predicting no change between like cases. On Al₂O₃ on As-terminated In₀.₅Ga₀.₅As(001): Its faces' As was allowed to bond to the film's metal but not to O, which sets a large dipole. Seven As atoms there are threefold. In HSE06 the film's bands, and probably its defects' levels with them, lie 1.7 eV lower against the channel than on a cation-terminated (001) face, and the barrier for electrons is 1.1 eV in place of 2.8. Measured barriers are nearer the latter."], "members": [{"member": "9.4 Å into the In₀.₅Ga₀.₅As from interface 2, the lower As-terminated (001) face of In₀.₅Ga₀.₅As under Al₂O₃ (at As51, which was bonded to two Ga and two In)", "HSE06": -1.04, "HISS": -1.02, "r²SCAN": -1.07}, {"member": "7.3 Å into the In₀.₅Ga₀.₅As from interface 1, the upper As-terminated (001) face of In₀.₅Ga₀.₅As under Al₂O₃ (at As66, which was bonded to two Ga and two In)", "HSE06": -0.9, "HISS": -0.89, "r²SCAN": -0.93}, {"member": "4.4 Å into the In₀.₅Ga₀.₅As from interface 1, the upper As-terminated (001) face of In₀.₅Ga₀.₅As under Al₂O₃ (at As85, which was bonded to two Ga and two In)", "note": "In HSE06 these atoms have left their sites in the clean stack, by up to 1.6 Å: in charge −1, Ga94. The energies and levels of such a charge include that rearrangement. In charge 0 the atoms ended in different forms in HSE06 and r²SCAN, so part of their difference is one of structure.", "HSE06": -0.68, "HISS": -0.64, "r²SCAN": -0.67}, {"member": "0.4 Å into the In₀.₅Ga₀.₅As from interface 1, the upper As-terminated (001) face of In₀.₅Ga₀.₅As under Al₂O₃ (at As97, which was bonded to one Al, one Ga and one In)", "note": "In HSE06 these atoms have left their sites in the clean stack, by up to 2.1 Å: in charge 0, O248; in charge −1, O248 and Al113. The energies and levels of such a charge include that rearrangement.", "HSE06": -2.72, "HISS": -2.97, "r²SCAN": -2.68}], "agreement": {"margin": 0.05, "all methods": {"on_each_member's_sign": {"agree": 4, "disagree": 0}, "on_each_pair's_order": {"agree": 6, "disagree": 0}}, "HISS against HSE06": {"on_each_member's_sign": {"agree": 4, "disagree": 0}, "on_each_pair's_order": {"agree": 6, "disagree": 0}, "mean_difference": -0.045, "mean_absolute_difference_as_percent_of_the_mean_size": 6.0, "mean_absolute_difference_in_changes_between_members_as_percent_of_their_mean_size": 14.1}, "r²SCAN against HSE06": {"on_each_member's_sign": {"agree": 4, "disagree": 0}, "on_each_pair's_order": {"agree": 6, "disagree": 0}, "mean_difference": -0.0025, "mean_absolute_difference_as_percent_of_the_mean_size": 2.1, "mean_absolute_difference_in_changes_between_members_as_percent_of_their_mean_size": 4.0}}}, {"quantity": "the formation energy of charge 0, in eV, with atoms exchanged with their elements", "methods_and_checks": ["Plane-wave PAW DFT, with waves that fade out about a cutoff of 510 eV and end at 561, the one k-point (¼, ¼, ¼) and 0.01 eV of Gaussian smearing. The meta-GGA r²SCAN and the screened hybrid HSE06 each relaxed all the atoms, at a fixed lattice. Each cell is a periodic stack of 200 to 350 atoms or so, and a charge's images are corrected for in a model of layered dielectrics. Each charge has the lowest form that a search found near that site with the charge kept at the defect. Where a level lies outside the stack's gap, one of its charges is only metastable, and may lie several eV over a form that gives its carrier to the bands. A layer's band edges are calculated apart, in the same functional on a k-mesh, and lined up by the potential at its inner atoms. They are the bulk material's, and lack a thin layer's confinement, though a monolayer's are those of the lone sheet. A crystal's have r²SCAN's shift from spin–orbit coupling, which nothing else has, and a glass's lie in the tails of its bands. Against 10 measured levels of dangling bonds at Si and SiC under SiO₂, HSE06 was 0.58 eV off on average (28% of the gap). That failed our check, as it did no better between like cases than predicting no change. On Si its +1/0 levels were on average 0.31 eV too low (28%), and its 0/−1 levels 0.13 eV too high (12%). On SiC those of a C adatom over a second-layer C, which may not be the measured centre, were 2.01 eV too high (62%). Against 46 measured levels of main-group defects in bulk crystals, placed in the middle of such stacks' channels, HSE06 gave a value for 43, and was 0.13 eV off on average (7% of the gap). That missed our marks, but beat predicting no change between like cases. Against 24 measured levels of transition metals placed likewise, HSE06 was 0.18 eV off on average (13% of the gap). That passed our check. Against 9 measured levels in insulators, which are less surely assigned, HSE06 gave a value for 7, and was 0.54 eV off on average (8% of the insulator's calculated gap), mostly too low. That missed our marks, but beat predicting no change between like cases. Against 36 measured valence offsets at insulators, HSE06 was 0.73 eV off on average (36% of their size), mostly too low. That missed our marks, but beat predicting no change between like cases. HSE06's isotropic hyperfine couplings were a median of 22% from 9 measured ones. That missed our marks, but beat predicting no change between like cases. On Al₂O₃ on As-terminated In₀.₅Ga₀.₅As(001): Its faces' As was allowed to bond to the film's metal but not to O, which sets a large dipole. Seven As atoms there are threefold. In HSE06 the film's bands, and probably its defects' levels with them, lie 1.7 eV lower against the channel than on a cation-terminated (001) face, and the barrier for electrons is 1.1 eV in place of 2.8. Measured barriers are nearer the latter."], "members": [{"member": "9.4 Å into the In₀.₅Ga₀.₅As from interface 2, the lower As-terminated (001) face of In₀.₅Ga₀.₅As under Al₂O₃ (at As51, which was bonded to two Ga and two In)", "HSE06": -0.17, "HISS": 0.04, "r²SCAN": -0.49}, {"member": "7.3 Å into the In₀.₅Ga₀.₅As from interface 1, the upper As-terminated (001) face of In₀.₅Ga₀.₅As under Al₂O₃ (at As66, which was bonded to two Ga and two In)", "HSE06": -0.06, "HISS": 0.17, "r²SCAN": -0.37}, {"member": "4.4 Å into the In₀.₅Ga₀.₅As from interface 1, the upper As-terminated (001) face of In₀.₅Ga₀.₅As under Al₂O₃ (at As85, which was bonded to two Ga and two In)", "note": "In HSE06 these atoms have left their sites in the clean stack, by up to 1.6 Å: in charge −1, Ga94. The energies and levels of such a charge include that rearrangement. In charge 0 the atoms ended in different forms in HSE06 and r²SCAN, so part of their difference is one of structure.", "HSE06": -0.01, "HISS": 0.15, "r²SCAN": -0.25}, {"member": "0.4 Å into the In₀.₅Ga₀.₅As from interface 1, the upper As-terminated (001) face of In₀.₅Ga₀.₅As under Al₂O₃ (at As97, which was bonded to one Al, one Ga and one In)", "note": "In HSE06 these atoms have left their sites in the clean stack, by up to 2.1 Å: in charge 0, O248; in charge −1, O248 and Al113. The energies and levels of such a charge include that rearrangement.", "HSE06": -1.96, "HISS": -1.92, "r²SCAN": -2.19}], "agreement": {"margin": 0.05, "all methods": {"on_each_member's_sign": {"agree": 1, "disagree": 2, "too_close_to_tell": 1}, "on_each_pair's_order": {"agree": 5, "disagree": 0, "too_close_to_tell": 1}}, "HISS against HSE06": {"on_each_member's_sign": {"agree": 1, "disagree": 1, "too_close_to_tell": 2}, "on_each_pair's_order": {"agree": 5, "disagree": 0, "too_close_to_tell": 1}, "mean_difference": 0.16, "mean_absolute_difference_as_percent_of_the_mean_size": 29.1, "mean_absolute_difference_in_changes_between_members_as_percent_of_their_mean_size": 10.4}, "r²SCAN against HSE06": {"on_each_member's_sign": {"agree": 3, "disagree": 0, "too_close_to_tell": 1}, "on_each_pair's_order": {"agree": 5, "disagree": 0, "too_close_to_tell": 1}, "mean_difference": -0.275, "mean_absolute_difference_as_percent_of_the_mean_size": 50.0, "mean_absolute_difference_in_changes_between_members_as_percent_of_their_mean_size": 5.7}}}, {"quantity": "the formation energy of charge −1, in eV, with atoms exchanged with their elements and the Fermi level at the valence edge of In₀.₅Ga₀.₅As", "methods_and_checks": ["Plane-wave PAW DFT, with waves that fade out about a cutoff of 510 eV and end at 561, the one k-point (¼, ¼, ¼) and 0.01 eV of Gaussian smearing. The meta-GGA r²SCAN and the screened hybrid HSE06 each relaxed all the atoms, at a fixed lattice. Each cell is a periodic stack of 200 to 350 atoms or so, and a charge's images are corrected for in a model of layered dielectrics. Each charge has the lowest form that a search found near that site with the charge kept at the defect. Where a level lies outside the stack's gap, one of its charges is only metastable, and may lie several eV over a form that gives its carrier to the bands. A layer's band edges are calculated apart, in the same functional on a k-mesh, and lined up by the potential at its inner atoms. They are the bulk material's, and lack a thin layer's confinement, though a monolayer's are those of the lone sheet. A crystal's have r²SCAN's shift from spin–orbit coupling, which nothing else has, and a glass's lie in the tails of its bands. Against 10 measured levels of dangling bonds at Si and SiC under SiO₂, HSE06 was 0.58 eV off on average (28% of the gap). That failed our check, as it did no better between like cases than predicting no change. On Si its +1/0 levels were on average 0.31 eV too low (28%), and its 0/−1 levels 0.13 eV too high (12%). On SiC those of a C adatom over a second-layer C, which may not be the measured centre, were 2.01 eV too high (62%). Against 46 measured levels of main-group defects in bulk crystals, placed in the middle of such stacks' channels, HSE06 gave a value for 43, and was 0.13 eV off on average (7% of the gap). That missed our marks, but beat predicting no change between like cases. Against 24 measured levels of transition metals placed likewise, HSE06 was 0.18 eV off on average (13% of the gap). That passed our check. Against 9 measured levels in insulators, which are less surely assigned, HSE06 gave a value for 7, and was 0.54 eV off on average (8% of the insulator's calculated gap), mostly too low. That missed our marks, but beat predicting no change between like cases. Against 36 measured valence offsets at insulators, HSE06 was 0.73 eV off on average (36% of their size), mostly too low. That missed our marks, but beat predicting no change between like cases. HSE06's isotropic hyperfine couplings were a median of 22% from 9 measured ones. That missed our marks, but beat predicting no change between like cases. On Al₂O₃ on As-terminated In₀.₅Ga₀.₅As(001): Its faces' As was allowed to bond to the film's metal but not to O, which sets a large dipole. Seven As atoms there are threefold. In HSE06 the film's bands, and probably its defects' levels with them, lie 1.7 eV lower against the channel than on a cation-terminated (001) face, and the barrier for electrons is 1.1 eV in place of 2.8. Measured barriers are nearer the latter."], "members": [{"member": "9.4 Å into the In₀.₅Ga₀.₅As from interface 2, the lower As-terminated (001) face of In₀.₅Ga₀.₅As under Al₂O₃ (at As51, which was bonded to two Ga and two In)", "HSE06": 0.41, "HISS": 0.84, "r²SCAN": -0.14}, {"member": "7.3 Å into the In₀.₅Ga₀.₅As from interface 1, the upper As-terminated (001) face of In₀.₅Ga₀.₅As under Al₂O₃ (at As66, which was bonded to two Ga and two In)", "HSE06": 0.32, "HISS": 0.76, "r²SCAN": -0.17}, {"member": "4.4 Å into the In₀.₅Ga₀.₅As from interface 1, the upper As-terminated (001) face of In₀.₅Ga₀.₅As under Al₂O₃ (at As85, which was bonded to two Ga and two In)", "note": "In HSE06 these atoms have left their sites in the clean stack, by up to 1.6 Å: in charge −1, Ga94. The energies and levels of such a charge include that rearrangement. In charge 0 the atoms ended in different forms in HSE06 and r²SCAN, so part of their difference is one of structure.", "HSE06": 0.22, "HISS": 0.55, "r²SCAN": -0.2}, {"member": "0.4 Å into the In₀.₅Ga₀.₅As from interface 1, the upper As-terminated (001) face of In₀.₅Ga₀.₅As under Al₂O₃ (at As97, which was bonded to one Al, one Ga and one In)", "note": "In HSE06 these atoms have left their sites in the clean stack, by up to 2.1 Å: in charge 0, O248; in charge −1, O248 and Al113. The energies and levels of such a charge include that rearrangement.", "HSE06": -2.08, "HISS": -2.15, "r²SCAN": -2.29}], "agreement": {"margin": 0.05, "all methods": {"on_each_member's_sign": {"agree": 1, "disagree": 3}, "on_each_pair's_order": {"agree": 4, "disagree": 0, "too_close_to_tell": 2}}, "HISS against HSE06": {"on_each_member's_sign": {"agree": 4, "disagree": 0}, "on_each_pair's_order": {"agree": 6, "disagree": 0}, "mean_difference": 0.283, "mean_absolute_difference_as_percent_of_the_mean_size": 41.9, "mean_absolute_difference_in_changes_between_members_as_percent_of_their_mean_size": 21.5}, "r²SCAN against HSE06": {"on_each_member's_sign": {"agree": 1, "disagree": 3}, "on_each_pair's_order": {"agree": 4, "disagree": 0, "too_close_to_tell": 2}, "mean_difference": -0.417, "mean_absolute_difference_as_percent_of_the_mean_size": 55.1, "mean_absolute_difference_in_changes_between_members_as_percent_of_their_mean_size": 14.4}}}]}